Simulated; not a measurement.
{"formula": "AgZnF3", "space_group": "Pm-3m", "property": "shifts of the vibrations at Γ with pressure", "method": {"name": "harmonic modes at Γ, from force constants by perturbation theory in r²SCAN, in cells with 2% less and more volume, with the shape and atoms relaxed", "program": "The DFT code, with our own scripts for the modes and their slopes", "known_error": "In our tests on 14 insulators without moments, half of 62 measured slopes, all under 10 cm⁻¹ per GPa, were met within 0.4, and nine in ten within 1.1."}, "notes": ["A Grüneisen parameter is −d ln ν/d ln V, and a slope is that times the frequency over the bulk modulus, both at zero pressure and 0 K.", "Under 50 cm⁻¹ neither a Grüneisen parameter nor a slope counts as a value, since a small error in the forces can change them much.", "In our tests, two codes' Grüneisen parameters differed by up to 0.15 for lines above 170 cm⁻¹, and mostly by up to 0.4 for those from 90 to 150, and none under 90 was compared. For a line near 90 cm⁻¹ that pressure softens fast, they were −5.9 and −4.4.", "Polar modes are taken at their transverse frequencies.", "The remaining notes are on the crystal's structure and ground state.", "A real form can lie above another if it is made at high pressure or temperature. DFT can also misrank two forms, as r²SCAN puts rutile above anatase, and hcp Co above bcc.", "r²SCAN puts Cu's and Ag's filled d levels too high, so such a compound's gap is typically 1 to 2 eV too narrow, and can close."], "caution": "Some of these results are doubtful; see the notes after them.", "structure": {"cell": {"a": 3.984}, "sites": [["Ag", "1a", 0, 0, 0], ["Zn", "1b", 0.5, 0.5, 0.5], ["F", "3c", 0, 0.5, 0.5]], "relaxed_in": "r²SCAN", "starting_structure": "a calculated one from the Materials Project"}, "values": {"highest_mode_slope_cm-1_per_GPa": 11.5, "highest_mode_gruneisen_parameter": 2.36, "least_gruneisen_parameter_of_modes_from_50_cm-1": -1.5, "modes": [{"frequency_cm-1": 36, "symmetry": "T1u", "allowed_in": "infrared", "gruneisen_parameter": null, "slope_cm-1_per_GPa": null, "kinetic_energy_and_motion": "Ag 51%, F 36%"}, {"frequency_cm-1": 81, "symmetry": "T2u", "allowed_in": "neither Raman nor infrared", "gruneisen_parameter": -1.5, "slope_cm-1_per_GPa": -1.2, "kinetic_energy_and_motion": "F 100%"}, {"frequency_cm-1": 158, "symmetry": "T1u", "allowed_in": "infrared", "gruneisen_parameter": -0.7, "slope_cm-1_per_GPa": -1.1, "kinetic_energy_and_motion": "F 52%, Zn 46%"}, {"frequency_cm-1": 480, "symmetry": "T1u", "allowed_in": "infrared", "gruneisen_parameter": 2.36, "slope_cm-1_per_GPa": 11.5, "kinetic_energy_and_motion": "F 88%; stretches Zn–F"}], "bulk_modulus_GPa": 99}, "ground_state": {"method": "r²SCAN", "program": "dft", "energy_above_hull_meV_per_atom": 33, "magnetic_order": "none"}, "notes_on_the_results": {"notes": ["Its harmonic spectrum, by frozen waves, has a mode of 135i cm⁻¹ at R, so the crystal may distort at 0 K, and all of this is for the undistorted structure.", "The remaining notes are on the crystal's structure and ground state.", "The crystal lies 33 meV per atom above another structure of this formula, one built by analogy in space group R-3c."]}, "run_times": {"this_property": ["r²SCAN relaxation in a fixed cell, 3 runs (5 atoms, 686 k-points, 1 step): 5 to 15 s each on 4 vCPUs, summing to 34 s.", "r²SCAN DFPT Γ-point phonons with their ground state, 3 runs (5 atoms, 256 k-points): 15 to 17 s each on 4 vCPUs (AMD EPYC), summing to 48 s.", "Together these used 5.5 vCPU-minutes."]}}